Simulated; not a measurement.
{"formula": "MnVO4", "space_group": "Cm", "property": "band gap", "method": {"name": "HSE06, without phonons or spin–orbit coupling", "program": "dft", "known_error": "In our tests on 44 magnetic insulators of 3d metals, HSE06 missed the measured gap, mostly an edge of absorption, by 0.7 eV on average, and was usually too wide."}, "notes": ["Whether the gap is direct is judged in the zone of the magnetic cell, which is 4 times as large as the crystal's primitive cell and folds its bands.", "The remaining notes are on the crystal's structure and ground state.", "r²SCAN+U can choose the wrong magnetic order, or give one to a crystal that really has none."], "caution": "The crystal's structure or ground state is in some doubt; see the notes after the results.", "structure": {"cell": {"a": 8.968, "b": 6.396, "c": 5.721, "beta": 129.38}, "sites": [["Mn", "2a", 0, 0, 0], ["Mn", "2a", 0.4797, 0, 0.2317], ["V", "2a", 0.038, 0, 0.5323], ["V", "2a", 0.5152, 0, 0.7436], ["O", "2a", 0.2814, 0, 0.7735], ["O", "2a", 0.3154, 0, 0.3284], ["O", "2a", 0.6439, 0, 0.1349], ["O", "2a", 0.6813, 0, 0.6964], ["O", "4b", 0.4879, 0.3124, 0.2509], ["O", "4b", 0.4896, 0.3072, 0.7273]], "relaxed_in": "r²SCAN+U (U = 1.7 eV on Mn and 1 eV on V)", "starting_structure": "a calculated one from the Alexandria database"}, "values": {"band_gap_eV": 1.98, "gap_type": "indirect", "least_direct_gap_eV": 2.21, "sizes_of_the_largest_moments_within_atomic_spheres_μB": {"Mn": 3.36, "V": 0.15}}, "ground_state": {"method": "r²SCAN+U", "program": "dft", "energy_above_hull_meV_per_atom": 39, "band_gap_eV": 0.96, "magnetic_order": "antiferromagnetic", "kind_of_order_is_decided_in_this_method": false}, "notes_on_the_results": {"notes": ["The remaining notes are on the crystal's structure and ground state.", "The crystal's relaxation began in space group Cc with 12 atoms in the primitive cell, and didn't keep that symmetry.", "Another structure of this formula, one from the Materials Project in space group Imma, lies 34 meV per atom below the crystal.", "Against the structure on which the magnetic orders were first compared, the lowest one's relaxation strains the crystal by up to 4.2% and shifts atoms by up to 0.23 Å."]}, "run_times": {"this_property": ["HSE06 single point with band energies (48 atoms, 16 k-points, bands at 6 k-points, spin-polarised): 3.6 min on 32 vCPUs (Intel Xeon)."]}}